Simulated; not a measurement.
{"layers_of": "NH2", "formula": "H2N", "series": "Only the coverage changes.", "face": "NiAl(110)", "about": "Part of a network of reactions for the thermal atomic layer deposition of NiAl on itself. The slab was cut from the crystal at rev-vdW-DF2's lattice (a = 2.881 Å), and is 6.2 Å thick, with its lowest 50% of atoms held and Al and Ni outermost. In rev-vdW-DF2 it had the lowest surface energy of 8 endings of 5 low-index faces that aren't polar, each in its smallest cell, at chemical potentials midway between those of the film's equilibria with its two neighbouring solids. In rev-vdW-DF2's tests of this slab with Cl, CO and an adatom, a finer k-mesh than the energies' moved an energy of adsorption by up to 0.02 eV (1.2%), a wider cell (where the site was the same) by 0.01 eV (1.1%), and more held layers by 0.04 eV (2.9%), where the percentages are of those energies' mean size.", "method": "Plane-wave PAW DFT in our DFT code. rev-vdW-DF2 made the structures and vibrations, from starts that learned potentials proposed, and r²SCAN+rVV10, optB88-vdW and RPBE are single points on those structures. optB88-vdW is close kin to rev-vdW-DF2, so their agreement shows little. RPBE has no dispersion, so it binds large fragments too weakly, to the slab and to each other. A star marks what is adsorbed. Energies are electronic, with no zero-point energy unless they say so. PET-MAD ran with D3 dispersion. The slab is Al32Ni32, with its lowest 32 atoms held, in a cell of 0.94 nm² by 22.5 Å, with a dipole correction. Its k-mesh is 2×2 shifted for structures and 3×3 for energies, which are extrapolated from a Gaussian smearing of 0.2 eV. Each energy had a search for lower electronic states. rev-vdW-DF2's also tested for a magnet, and the other methods have spin only where it found one. Each layer is the lowest that was found with every copy whole and touching the slab, and with no atom of the slab over about 1.8 Å from its site. It has to repeat with the cell, so an order that doesn't fit is missed. Copies may not come within bonding distance, of about 1.25 single bonds, except by metal, Si or B atoms, or as bare P. Nothing here tests a layer against breaking up, or against a compound of the film.", "known_errors": ["Against 9 binding energies of H, O and small molecules on Ru, Rh and Ir, derived from measurements, the mean absolute error was 0.33 eV (29% of the mean size) in rev-vdW-DF2, 0.49 (43%) in r²SCAN+rVV10, 0.33 (29%) in optB88-vdW and 0.29 (25%) in RPBE. In rev-vdW-DF2, all of them were too strong. RPBE's error is mostly that of NH₃ and two alkanes, which it binds too weakly or not at all. In rev-vdW-DF2, 7 differences between them of over 0.2 eV (0.61 on average) were 25% off, and 100% had the right sign. So rev-vdW-DF2 missed our pass mark (0.2 eV and 25%, with differences under 50% off and 85% right in sign). Trends between faces are barely tested. No measured case had a halogen, a precursor or a large ligand, or was on Mo or a compound.", "Against the 7 densest layers seen in vacuum on Ru and Rh, the mean absolute error was 0.10 of a layer (17% of the mean size) in rev-vdW-DF2, 0.14 (23%) in r²SCAN+rVV10, 0.10 (17%) in optB88-vdW and 0.08 (14%) in RPBE. Ours end where one more molecule binds by under 30 kT, partly at assumed temperatures, and Cl's and Br's were 56% and 31% too dense in rev-vdW-DF2, though slow sticking may limit the measured ones. Against 2 measured falls of binding with coverage on Ru, the mean absolute error was 0.18 eV (41% of the mean size) in rev-vdW-DF2, 0.15 (34%) in r²SCAN+rVV10, 0.18 (40%) in optB88-vdW and 0.07 (16%) in RPBE. So rev-vdW-DF2 met our pass mark (20% in the layers, and 0.2 eV and 50% in the falls). No measured case was of a large ligand, or on Mo or a compound.", "For 42 random fragments and faces, a search twice as long from another seed differed by 0.010 eV a copy on average over 216 counts (4% of their mean change with coverage), and 0.24 at worst, where no atom of the slab had moved by over 0.8 Å. Where one had, it was 0.037 eV a copy on average over 69 counts (11% of their mean change with coverage), and 0.23 at worst.", "In 54 random cases with no spin in the narrower cells, VASP's r²SCAN+rVV10 gave the changes in a copy's mean energy with coverage within 0.011 eV of this program's on average (2.4% of their mean size), and 0.05 eV at worst."], "search": "At each count the learned potential PET-MAD began 80 to 112 relaxations, of ordered and random arrangements and of changes to the lowest. Another learned potential also ranked the lowest, with short anneals. DFT relaxed up to 4 of each count, and a lower one may exist.", "reaction": "NH3(g) → NH2* + 0.5 H2(g)", "how_to_read": "A further copy's energy is the mean for those added since the row before. Structures have z from the clean slab's highest atom. Distances between copies leave out H. Only the last listed copy vibrates, with everything else still, and it needn't be a typical one.", "clean_face_in_rev-vdW-DF2": {"sides_Å": [[9.98, 0.0], [-3.33, 9.41]], "repeats_of_its_smallest_cell": 8, "work_function_eV": 4.89, "highest_atoms_Å": "Al 5.82 4.70 -2.10; Al 0.83 4.70 -2.10; Al 4.16 2.35 -2.10; Al 7.48 0.00 -2.10; Al 9.15 2.35 -2.10; Al 2.49 0.00 -2.10; Al 2.49 7.06 -2.10; Al 7.48 7.06 -2.10; Ni 4.99 7.06 -2.13; Ni 0.00 7.06 -2.13; Ni 3.33 4.70 -2.13; Ni 6.65 2.35 -2.13; Ni 8.32 4.70 -2.13; Ni 1.66 2.35 -2.13; Ni 4.99 0.00 -2.13; Ni 9.98 0.00 -2.13; Al 4.16 5.88 0.00; Al -0.83 5.88 0.00; Al 2.49 3.53 0.00; Al 5.82 1.18 0.00; Al 7.48 3.53 0.00; Al 0.83 1.18 0.00; Al 0.83 8.23 0.00; Al 5.82 8.23 0.00; Ni 6.65 5.88 -0.18; Ni 1.66 5.88 -0.18; Ni 4.99 3.53 -0.18; Ni 8.32 1.18 -0.18; Ni 0.00 3.53 -0.18; Ni 3.33 1.18 -0.18; Ni 3.33 8.23 -0.18; Ni -1.66 8.23 -0.18"}, "layers": [{"copies": 1, "per_nm²": 1.1, "each_further_copy_eV": {"rev-vdW-DF2": -0.45, "r²SCAN+rVV10": -0.46, "optB88-vdW": -0.53, "RPBE": 0.02, "range": "0.55 eV, 151% of their mean size (0.08 eV without RPBE)", "signs": "too near zero to tell"}, "in_rev-vdW-DF2": {"copies_by_their_bonds": {"N to 2 Al": 1}, "bonds_to_the_slab_Å": {"N–Al": "2.02"}, "mean_bader_charge_e": -0.85, "work_function_eV": 4.39, "largest_move_of_a_slab_atom_Å": 0.17, "the_last_copy's_wavenumbers_cm-1": "167 277 424 553 700 757 1488 3291 3378", "structure_Å": "N 6.65 2.35 1.62; H 5.97 2.83 2.23; H 7.33 1.87 2.23"}}, {"copies": 4, "per_nm²": 4.3, "each_further_copy_eV": {"rev-vdW-DF2": -0.4, "r²SCAN+rVV10": -0.52, "optB88-vdW": -0.43, "RPBE": 0.13, "range": "0.65 eV, 176% of their mean size (0.12 eV without RPBE)", "signs": "differ, but only by RPBE's"}, "mean_of_all_copies_eV": {"rev-vdW-DF2": -0.41, "r²SCAN+rVV10": -0.5, "optB88-vdW": -0.46, "RPBE": 0.1}, "in_rev-vdW-DF2": {"copies_by_their_bonds": {"N to 1 Al and 1 Ni": 4}, "bonds_to_the_slab_Å": {"N–Al": "1.91 to 1.94", "N–Ni": "2.05 to 2.12"}, "to_the_nearest_other_copy_Å": "3.41 to 3.47", "mean_bader_charge_e": -0.69, "work_function_eV": 3.46, "largest_move_of_a_slab_atom_Å": 0.18, "the_last_copy's_wavenumbers_cm-1": "187 239 474 621 650 671 1496 3338 3431", "structure_Å": "N -0.34 8.28 1.47; H -0.43 9.15 2.01; H -0.34 7.49 2.12; N -0.35 1.19 1.51; H -0.43 2.03 2.09; H -0.37 0.37 2.12; N 6.28 -0.03 1.52; H 7.13 0.17 2.06; H 5.57 -0.37 2.17; N 6.25 7.19 1.51; H 7.12 7.35 2.03; H 5.53 6.87 2.17"}}, {"copies": 6, "per_nm²": 6.4, "each_further_copy_eV": {"rev-vdW-DF2": -0.34, "r²SCAN+rVV10": -0.45, "optB88-vdW": -0.38, "RPBE": 0.23, "range": "0.68 eV, 194% of their mean size (0.11 eV without RPBE)", "signs": "differ, but only by RPBE's"}, "mean_of_all_copies_eV": {"rev-vdW-DF2": -0.39, "r²SCAN+rVV10": -0.48, "optB88-vdW": -0.43, "RPBE": 0.14}, "in_rev-vdW-DF2": {"copies_by_their_bonds": {"N to 1 Al and 1 Ni": 6}, "bonds_to_the_slab_Å": {"N–Al": "1.92 to 1.94", "N–Ni": "2.06 to 2.11"}, "to_the_nearest_other_copy_Å": "3.01 to 3.33", "mean_bader_charge_e": -0.7, "work_function_eV": 2.95, "largest_move_of_a_slab_atom_Å": 0.19, "the_last_copy's_wavenumbers_cm-1": "237 307 455 616 711 727 1491 3323 3426", "structure_Å": "N -0.45 8.36 1.51; H -0.50 9.23 2.05; H -0.50 7.57 2.16; N 7.87 5.84 1.51; H 7.77 5.03 2.13; H 7.66 6.69 2.04; N 2.89 5.79 1.51; H 2.70 6.63 2.06; H 2.80 4.98 2.12; N 2.85 2.46 1.49; H 3.71 2.63 2.02; H 2.11 2.17 2.13; N -0.33 1.35 1.47; H -0.43 2.24 1.95; H -0.34 0.59 2.16; N 4.60 8.26 1.49; H 4.47 9.12 2.03; H 4.55 7.46 2.12"}}, {"copies": 8, "per_nm²": 8.5, "each_further_copy_eV": {"rev-vdW-DF2": -0.34, "r²SCAN+rVV10": -0.38, "optB88-vdW": -0.42, "RPBE": 0.19, "range": "0.61 eV, 183% of their mean size (0.08 eV without RPBE)", "signs": "differ, but only by RPBE's"}, "mean_of_all_copies_eV": {"rev-vdW-DF2": -0.38, "r²SCAN+rVV10": -0.46, "optB88-vdW": -0.43, "RPBE": 0.15}, "in_rev-vdW-DF2": {"copies_by_their_bonds": {"N to 1 Al and 1 Ni": 7, "N to 1 Al": 1}, "bonds_to_the_slab_Å": {"N–Al": "1.89 to 1.95", "N–Ni": "2.05 to 2.11"}, "to_the_nearest_other_copy_Å": "2.85 to 3.46", "mean_bader_charge_e": -0.71, "work_function_eV": 2.79, "largest_move_of_a_slab_atom_Å": 0.27, "the_last_copy_is_bonded": "N to 1 Al and 1 Ni", "the_last_copy's_wavenumbers_cm-1": "243 311 457 631 711 717 1498 3323 3408", "structure_Å": "N -0.34 8.38 1.47; H -0.40 9.26 1.98; H -0.41 7.60 2.13; N 5.72 8.60 2.13; H 6.49 9.08 2.60; H 5.37 7.86 2.75; N 0.20 2.25 1.48; H -0.67 1.95 1.92; H 0.74 2.77 2.18; N 2.92 5.90 1.56; H 2.80 6.76 2.11; H 2.83 5.10 2.20; N 6.19 0.08 1.45; H 7.09 0.08 1.95; H 5.44 -0.20 2.09; N 3.05 2.44 1.43; H 3.94 2.68 1.87; H 2.42 2.05 2.13; N 6.25 3.38 1.45; H 6.08 4.20 2.05; H 6.24 2.53 2.03; N 7.89 5.93 1.47; H 7.70 6.79 2.00; H 7.84 5.13 2.12"}}, {"copies": 10, "per_nm²": 10.7, "mean_of_all_copies_eV": {"rev-vdW-DF2": -0.31, "r²SCAN+rVV10": -0.38, "optB88-vdW": -0.38, "RPBE": 0.24}, "in_rev-vdW-DF2": {"copies_by_their_bonds": {"N to 1 Al and 1 Ni": 8, "N to 2 Al": 1, "N to 1 Al": 1}, "bonds_to_the_slab_Å": {"N–Al": "1.92 to 2.01", "N–Ni": "2.00 to 2.18"}, "to_the_nearest_other_copy_Å": "2.78 to 3.09", "mean_bader_charge_e": -0.72, "work_function_eV": 2.6, "largest_move_of_a_slab_atom_Å": 0.98, "the_last_copy_is_bonded": "N to 1 Al", "the_last_copy's_wavenumbers_cm-1": "238 241 415 428 587 665 1510 3366 3441", "structure_Å": "N 5.34 7.56 1.95; H 4.75 8.14 2.54; H 6.09 7.19 2.54; N -0.29 8.29 1.45; H -0.37 9.18 1.96; H -0.25 7.52 2.12; N 7.92 2.48 1.45; H 8.77 2.71 1.96; H 7.17 2.27 2.12; N 0.93 3.71 1.49; H 0.83 2.93 2.15; H 0.68 4.59 1.94; N 3.19 2.11 1.49; H 4.11 2.17 1.94; H 2.48 1.76 2.15; N -1.87 5.74 1.47; H -1.87 4.89 2.05; H -1.96 6.56 2.07; N 6.03 0.15 1.47; H 5.23 -0.13 2.05; H 6.84 0.34 2.07; N 4.98 4.50 1.68; H 5.90 4.55 2.12; H 4.34 4.04 2.35; N 2.58 6.19 1.68; H 2.37 5.44 2.36; H 2.32 7.08 2.12; N -2.68 10.32 2.03; H -2.33 9.41 2.34; H -3.65 10.35 2.34"}}, {"copies": 12, "per_nm²": 12.8, "mean_of_all_copies_eV": {"rev-vdW-DF2": -0.19, "r²SCAN+rVV10": -0.23, "optB88-vdW": -0.28, "RPBE": 0.36}, "in_rev-vdW-DF2": {"copies_by_their_bonds": {"N to 1 Al and 1 Ni": 6, "N to 1 Al": 4, "N to 2 Al": 2}, "bonds_to_the_slab_Å": {"N–Al": "1.89 to 1.99", "N–Ni": "1.98 to 2.01"}, "to_the_nearest_other_copy_Å": "2.70 to 2.95", "mean_bader_charge_e": -0.74, "work_function_eV": 3.11, "largest_move_of_a_slab_atom_Å": 1.54, "the_last_copy_is_bonded": "N to 1 Al", "the_last_copy's_wavenumbers_cm-1": "194 218 353 486 512 636 1524 3371 3447", "structure_Å": "N 1.91 2.97 1.79; H 1.13 3.49 2.24; H 2.65 2.88 2.50; N 0.25 7.67 1.79; H -0.53 8.19 2.24; H 0.98 7.59 2.50; N 2.66 6.08 1.40; H 2.54 5.38 2.15; H 2.68 7.01 1.82; N 4.32 1.37 1.40; H 4.20 0.68 2.15; H 4.34 2.30 1.82; N 7.36 3.41 2.11; H 7.01 2.50 2.45; H 8.21 3.59 2.66; N 5.70 8.11 2.11; H 5.34 7.20 2.44; H 6.55 8.30 2.66; N -2.15 6.07 1.50; H -2.37 6.99 1.91; H -2.61 5.38 2.12; N -0.49 1.37 1.50; H -0.71 2.28 1.91; H -0.95 0.68 2.12; N 3.19 9.21 1.50; H 2.48 8.99 2.20; H 4.11 9.04 1.94; N 4.86 4.50 1.50; H 4.14 4.28 2.20; H 5.78 4.34 1.94; N 0.05 4.90 3.07; H 0.92 5.06 3.58; H -0.69 5.03 3.76; N 1.71 0.20 3.07; H 2.58 0.35 3.59; H 0.97 0.33 3.76"}}, {"copies": 13, "per_nm²": 13.8, "mean_of_all_copies_eV": {"rev-vdW-DF2": 0.07, "r²SCAN+rVV10": 0.02, "optB88-vdW": 0.01, "RPBE": 0.68}, "in_rev-vdW-DF2": {"copies_by_their_bonds": {"N to 1 Al and 1 Ni": 8, "N to 1 Al": 2, "N to 2 Al": 2, "N to 1 Ni": 1}, "bonds_to_the_slab_Å": {"N–Al": "1.84 to 2.08", "N–Ni": "1.93 to 2.10"}, "to_the_nearest_other_copy_Å": "2.60 to 2.83", "mean_bader_charge_e": -0.71, "work_function_eV": 2.92, "largest_move_of_a_slab_atom_Å": 1.22, "the_last_copy_is_bonded": "N to 2 Al", "the_last_copy's_wavenumbers_cm-1": "325 408 453 609 726 1023 1492 3160 3441", "structure_Å": "N 1.58 6.72 1.75; H 0.79 6.35 2.30; H 2.45 6.54 2.22; N 0.50 1.04 2.14; H -0.40 0.65 2.39; H 1.15 0.67 2.83; N 8.13 2.25 1.32; H 9.03 2.37 1.79; H 7.46 1.92 2.02; N -1.14 5.67 2.08; H -1.46 4.73 2.34; H -1.74 6.31 2.61; N 5.77 5.95 1.37; H 5.81 5.17 2.02; H 5.93 6.80 1.91; N 2.25 9.88 1.98; H 1.52 10.28 2.57; H 2.97 9.50 2.61; N 3.09 2.12 1.70; H 3.94 2.41 2.18; H 2.38 1.93 2.41; N -0.29 8.62 1.98; H -0.60 9.55 2.23; H -0.65 7.90 2.61; N 0.77 3.74 1.59; H 0.42 4.56 2.07; H 0.61 2.89 2.17; N 5.66 3.33 1.83; H 5.76 2.38 2.20; H 6.56 3.74 2.08; N 7.40 8.03 0.89; H 7.41 8.63 1.72; H 7.48 7.06 1.21; N 4.55 8.37 1.44; H 4.43 7.75 2.25; H 4.48 9.34 1.75; N 3.43 4.89 2.16; H 4.24 4.34 2.51; H 2.78 5.05 2.93"}}], "denser_layers": "With 14 copies DFT's relaxations left no such layer: one of the slab's atoms left its site (5 starts). ", "lower_structures": ["In rev-vdW-DF2, with 13 in the cell, a start in which one of the slab's atoms left its site ended 4.87 eV a cell lower, so that layer is at best metastable."], "whether_the_methods_agree_on_further_copies": {"margin_eV": 0.05, "on_each_member's_sign": {"agree": 0, "disagree": 3, "too_close_to_tell": 1}, "on_each_pair's_order": {"agree": 2, "disagree": 1, "too_close_to_tell": 3}}, "doubts": ["Some of these results are doubtful; see the notes after them."], "notes_on_the_results": {"doubts": ["With 10, 12, 13 in the cell, atoms of the slab move by up to 1.5 Å, which the listed structures don't show. So those energies include a lifting of atoms or a rebuilding of the face, which wasn't searched for itself. They can lie several eV a cell above the lowest, so no further copy's energy is listed between such a row and the next."]}, "run_times": ["a search for a fragment's layers with the learned potential PET-MAD (112 atoms): 2,268 s on 16 vCPUs (AMD EPYC).", "anneals by molecular dynamics, and relaxations with a learned potential, and not DFT, 8 runs (67 to 106 atoms): 89 to 157 s each on one shared H100.", "relaxations with a learned potential, and not DFT, 8 runs (67 to 106 atoms): 1 to 3 s each on one shared H100.", "rev-vdW-DF2 relaxation of a slab in our DFT code, 33 runs (64 to 106 atoms): 23 to 281 s each on 16 vCPUs (AMD EPYC).", "rev-vdW-DF2 single point on a slab in our DFT code, with a search for lower electronic states, 9 runs (64 to 103 atoms): 11 to 155 s each on 16 vCPUs (AMD EPYC).", "r²SCAN+rVV10 single point on a slab in our DFT code, with a search for lower electronic states, 8 runs (64 to 103 atoms): 62 to 97 s each on 16 vCPUs (AMD EPYC).", "optB88-vdW single point on a slab in our DFT code, with a search for lower electronic states, 8 runs (64 to 103 atoms): 18 to 34 s each on 16 vCPUs (AMD EPYC).", "RPBE single point on a slab in our DFT code, with a search for lower electronic states, 8 runs (64 to 103 atoms): 17 to 24 s each on 16 vCPUs (AMD EPYC).", "rev-vdW-DF2 force constants of an adsorbate by finite differences in our DFT code, 7 runs (67 to 103 atoms): 128 to 184 s each on 16 vCPUs (AMD EPYC)."]}